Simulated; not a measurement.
{"formula": "InBr", "space_group": "Cmcm", "property": "a calculation that gave no result", "of": "the electronic and static permittivities, Born charges and optical vibrations at Γ", "method": {"name": "the dielectric response, starting from the crystal as relaxed in HSEsol", "program": "our DFT code", "in_general": "Perturbation theory gives the electronic permittivity and Born charges, without dispersion corrections. Where it can't take the ground state's functional, the crystal is relaxed in another. Harmonic vibrations give the ions' part. Against measurements, r²SCAN's electronic permittivity was typically 5% off (HSE06's 2%), at worst 31% high or 66% low, and the top frequency 3%. Across 120 crystals, r²SCAN's static permittivity was typically 4% off below 20, and 21% above. Our DFT code gives the electrons' response and force constants. A repeat uses VASP. Our own scripts take slopes where VASP gives only forces or Berry phases, impose symmetry and sum rules, find the modes, and apply Gonze and Lee's formulas."}, "notes": ["Its times may leave out other runs that it had begun."], "structure": {"cell": {"a": 4.476, "b": 12.175, "c": 4.548}, "sites": [["In", "4c", 0, 0.1066, 0.25], ["Br", "4c", 0, 0.3507, 0.25]], "relaxed_in": "HSEsol", "starting_structure": "a measured one from the Crystallography Open Database"}, "notes_on_the_results": {"notes": ["It was stopped before it finished."]}, "run_times": {"this_calculation": ["Our DFT code, HSEsol DFPT Γ-point phonons with their ground state, unfinished (4 atoms, 300 k-points): 5.0 h on 16 vCPUs (AMD EPYC)."]}}